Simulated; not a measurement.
{"formula": "MgV4O8", "space_group": "C2", "property": "spontaneous polarisation and its reversal", "method": {"name": "r²SCAN+U (U = 1 eV on V), with a search for a non-polar structure from which the Berry phase could be followed, at 0 K", "program": "The DFT code, with our own scripts for that search", "known_error": "The error of these figures isn't known, since our tests against measurement counted no such run."}, "notes": ["Of six far references that were found, DFT was given only the two that a learned potential, PET-OMat, chose after relaxing each itself. No value here is the potential's.", "The search can miss a real ferroelectric, as in our tests it did NaNO₂, which reverses by turning its groups.", "The remaining notes are on the crystal's structure and ground state.", "The crystal's structure is within 0.1 Å of space group Imm2.", "In our tests on oxides, the gap in r²SCAN with a U missed measured ones by 0.5 eV on average, and was about as often too wide as too narrow.", "r²SCAN+U can choose the wrong magnetic order, or give one to a crystal that really has none.", "With a U, an order of the d orbitals can distort a crystal far more than it really does."], "caution": "Some of these results are doubtful; see the notes after them.", "structure": {"cell": {"a": 8.502, "b": 7.995, "c": 5.974, "beta": 134.23}, "sites": [["Mg", "2a", 0, 0, 0], ["V", "4c", 0.0001, 0.6096, 0.7513], ["V", "4c", 0.2424, 0.8826, 0.7447], ["O", "4c", 0.0023, 0.8635, 0.7278], ["O", "4c", 0.0034, 0.3893, 0.2258], ["O", "4c", 0.2076, 0.6189, 0.2069], ["O", "4c", 0.222, 0.631, 0.7202]], "relaxed_in": "r²SCAN+U (U = 1 eV on V)", "starting_structure": "a calculated one from the Materials Project"}, "values": {"spontaneous_polarisation_μC_per_cm2": null, "switching_barrier_upper_bound_meV_per_atom": null, "polar_well_depth_upper_bound_meV_per_atom": null, "ideal_switching_field_upper_bound_MV_per_cm": null}, "ground_state": {"method": "r²SCAN+U", "program": "dft", "energy_above_hull_meV_per_atom": 83, "magnetic_order": "antiferromagnetic"}, "notes_on_the_results": {"notes": ["This run failed a check, so its figures are only in these notes, as calculated, and aren't given as values. The non-polar structure that was found is so distant that, without a firm path to it, it says little of the polar well.", "No polarisation or barrier is given. The reference is a non-polar structure halfway to the reversed crystal, but its moments aren't the crystal's. Each atom is taken straight to a nearby place of its kind in the reversed copy, so routes on which a group turns far, and most on which layers slide, aren't tried.", "Relaxed with its symmetry held, the reference has space group P-1, and came out 54.9 meV per atom above the crystal.", "With its own axes and origin, it has a = 5.625 Å, b = 5.645 Å, c = 5.902 Å, alpha = 115.15°, beta = 112.06° and gamma = 98.05°, with Mg at 1a (0, 0, 0), V at 2i (0.259, 0.669, 0.6912), V at 2i (0.4873, 0.2594, 0.7377), O at 2i (0.1359, 0.2841, 0.4617), O at 2i (0.2038, 0.7539, 0.9955), O at 2i (0.3513, 0.8393, 0.5345) and O at 2i (0.3901, 0.3264, 0.0716).", "The search found only far references, which take a large shear, or a shift of over 1.2 Å for some atom or 0.56 Å as a root mean square. A real crystal may well not switch by so long a route.", "With a U this crystal's electrons have several states, which weren't searched again in the reference. That could therefore lie lower, so its energy, the well's depth and the field aren't given as values. Where a reference slides back into the crystal, it is relaxed again from a symmetric filling of the orbitals, which can leave it tens of meV per atom too high.", "The remaining notes are on the crystal's structure and ground state.", "The crystal's relaxation began in space group Imm2 with 13 atoms in the primitive cell, and didn't keep that symmetry.", "Another structure of this formula, one from the Materials Project in space group C2/m, lies 16 meV per atom below the crystal."]}, "run_times": {"this_property": ["The learned potential PET-OMat, screening of polarisation-switching paths (26 atoms, 6 paths): 40 s on 4 vCPUs (Intel Xeon).", "r²SCAN+U relaxation, with its SCF unconverged, 4 runs (26 atoms, 64 k-points, spin-polarised): from 3.4 min to 9.6 min (9 steps) on 16 vCPUs (AMD EPYC), summing to 26 min.", "r²SCAN+U relaxation, unconverged, 3 runs (26 atoms, 64 k-points, spin-polarised): from 45 min (30 steps) to 65 min (40 steps) on 32 vCPUs (AMD EPYC), summing to 2.9 h.", "r²SCAN+U relaxation, 4 runs (26 atoms, spin-polarised): from 43 s (72 k-points, 9 steps) to 84 s (80 k-points, 8 steps) on 16 vCPUs (AMD EPYC), summing to 4.0 min.", "r²SCAN+U single point, 4 runs (26 atoms, spin-polarised): from 32 s (140 k-points) to 87 s (168 k-points) on 16 vCPUs (AMD EPYC), summing to 3.6 min.", "r²SCAN+U relaxation, stopped by an error (26 atoms, 64 k-points, spin-polarised, 40 steps): 73 min on 32 vCPUs (AMD EPYC).", "r²SCAN+U single point with band energies, 2 runs (26 atoms, 144 k-points, spin-polarised): 27 s (bands at 14 k-points) and 68 s (bands at 266 k-points) on 16 vCPUs (AMD EPYC).", "Together these used 141 vCPU-hours."]}}